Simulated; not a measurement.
{"formula": "BaGd2ZnO5", "space_group": "Pnma", "property": "relaxed structure and ground state", "method": {"name": "r²SCAN+rVV10", "program": "dft", "in_general": "The crystal is relaxed with density functional theory in a plane-wave PAW code, using r²SCAN+rVV10, with spin. That is r²SCAN, a meta-GGA functional, with the nonlocal rVV10 term for dispersion forces. DFT starts from a learned potential's guess (PET-MAD or PET-OMat) where that lies near the starting structure, and from the starting structure too where the guess goes far. A few collinear magnetic orders are tried wherever a moment survives, and the relaxation keeps the starting symmetry unless such an order lowers it. All this is at 0 K, for perfectly ordered crystals, without zero-point energy, spin–orbit coupling or a Hubbard U."}, "structure": {"cell": {"a": 12.424, "b": 5.749, "c": 7.114}, "sites": [["Ba", "4c", 0.0993, 0.25, 0.0765], ["Gd", "4c", 0.2073, 0.25, 0.6199], ["Gd", "4c", 0.4253, 0.25, 0.8992], ["Zn", "4c", 0.3494, 0.25, 0.3089], ["O", "4c", 0.4004, 0.25, 0.5706], ["O", "8d", 0.0649, 0.505, 0.6696], ["O", "8d", 0.2247, 0.0036, 0.3559]], "relaxed_in": "r²SCAN+rVV10", "starting_structure": "a measured one from the Crystallography Open Database", "before_relaxation": {"space_group": "Pnma", "cell": {"a": 12.497, "b": 5.776, "c": 7.16}, "sites": [["Ba", "4c", 0.0994, 0.25, 0.0758], ["Gd", "4c", 0.2075, 0.25, 0.6194], ["Gd", "4c", 0.4253, 0.25, 0.898], ["Zn", "4c", 0.351, 0.25, 0.3095], ["O", "4c", 0.3993, 0.25, 0.5745], ["O", "8d", 0.0684, 0.5058, 0.6685], ["O", "8d", 0.2219, 0.0032, 0.3558]]}}, "values": {"volume_Å3_per_atom": 14.12, "density_g_per_cm3": 7.81, "formation_energy_eV_per_atom": -3.157, "cohesive_energy_eV_per_atom": 6.13, "band_gap_eV": 3.43, "least_direct_gap_eV": 3.43, "magnetic_order": "antiferromagnetic", "net_spin_moment_μB_per_formula_unit": 0.0, "largest_atomic_spin_moment_μB": 6.86}, "measured": ["Measured at an unlisted temperature: a = 12.497 Å, b = 5.776 Å and c = 7.160 Å (Nakamura et al., Journal of the Ceramic Society of Japan 126, 292, 2018; COD 1549362). The relaxed volume is 1.7% smaller. In the measured cell, the relaxed fractional coordinates put every atom within 0.05 Å of its measured place."], "notes_on_the_results": {"notes": ["Relaxed BaGd₂ZnO₅: space group Pnma, 36 atoms in the primitive cell, 14.12 Å³ per atom, 7.81 g/cm³", "Neighbours: Ba has 11 O at 2.68 to 3.27 Å and 1 Zn at 3.21 Å. Gd1 and Gd2 have 7 O at 2.32 to 2.43 Å and 1 Zn at 2.83 to 3.06 Å. Zn has 5 O (1 at 1.97, 2 at 2.02 and 2 at 2.13 Å) and 2 Gd at 2.83 and 3.06 Å [ZnO₅ square pyramid]. O1 has 1 Zn at 1.97 Å, 2 Gd at 2.36 and 2.43 Å and 3 Ba (1 at 2.68 and 2 at 2.87 Å). O2 and O3 have 1 Zn at 2.02 to 2.13 Å, 3 Gd at 2.32 to 2.39 Å and 2 Ba at 2.90 to 3.27 Å. The shortest Gd–Gd distance is 3.36 Å, Ba–Gd 3.51 Å and Ba–Ba 3.94 Å.", "Formation energy: −3.157 eV per atom, from bcc Ba (space group Im-3m), ferromagnetic hcp Gd (space group P6_3/mmc), hcp Zn (space group P6_3/mmc) and O₂ molecules.", "Magnetism: undecided, since the lowest states are too close to rank with confidence. One has a net moment of 3.5 μB per formula unit, and the results here are for another, which is antiferromagnetic, with no net moment. Spins are opposed in all of the Gd1–Gd2 pairs at 3.36 Å and in none at 3.51 Å. The spins form alternating (001) layers, 1.6 to 2.0 Å apart. The pairs that O bridges at over 140° are Gd–O–Gd at 4.70 Å (164°), all parallel. The moments within atomic spheres, whose radii are about 0.4 of each atom's shortest bond and so grow with it, are Gd1 ±6.86, Gd2 ±6.86 μB.", "This is the lowest state found from 52 collinear starts. On the structure relaxed from parallel spins, rougher runs with fewer k-points give the states these energies in meV per Gd, by the share of pairs that are opposed: this order (all of Gd1–Gd2 at 3.36 Å, none at 3.51 Å, none of Gd1–Gd1 at 4.70 Å and all of Gd1–Gd2 at 5.80 Å), −3.3; all of Gd1–Gd2 at 3.36 Å, all at 3.51 Å, none of Gd1–Gd1 at 4.70 Å and all of Gd1–Gd2 at 5.80 Å, −3.3; 3/4 of Gd1–Gd2 at 3.36 Å, 1/4 at 3.51 Å, half of Gd1–Gd1 at 4.70 Å and 3/4 of Gd1–Gd2 at 5.80 Å, −3.1; half of Gd1–Gd2 at 3.36 Å, half at 3.51 Å, all of Gd1–Gd1 at 4.70 Å and half of Gd1–Gd2 at 5.80 Å, −2.9; parallel, 0. With the full k-points, and relaxed only where that promised a gain, this state lies 3.3 meV per Gd below parallel spins. This order promised next to none, so its structure is the one to which the parallel start relaxed. The list leaves out further states, from −3.1 up.", "Band gap (r²SCAN+rVV10): 3.43 eV, direct, at Γ."]}, "run_times": {"this_calculation": ["The learned potential PET-OMat, first guess at the structure, which DFT may not use (36 atoms): 7 s on 4 vCPUs (AMD EPYC).", "r²SCAN+rVV10 single point, 57 runs (spin-polarised): from 10 s (36 atoms, 18 k-points, light settings) to 65 s (36 atoms, 80 k-points) on 16 vCPUs, summing to 18 min.", "r²SCAN+rVV10 relaxation (36 atoms, 16 k-points, spin-polarised, 6 steps): 42 s on 16 vCPUs (AMD EPYC).", "r²SCAN+rVV10 single point with band energies, 4 runs (36 atoms, 80 k-points, spin-polarised): from 64 s (bands at 12 k-points) to 2.0 min (bands at 58 k-points) on 16 vCPUs, summing to 5.4 min.", "Together these used 6.3 vCPU-hours."]}}